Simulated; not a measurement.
{"material": "amorphous Hf₆₈Y₁₇Mg₁₅ oxide", "family": "amorphous high-κ oxides", "design": {"base": "Hf", "second": "Mg", "second_percent": 15, "third": "Y", "third_percent": 17, "fourth": null, "fourth_percent": 0, "nitrogen": 0}, "nominal_atomic_percent": {"Hf": 24.59, "Mg": 5.42, "O": 63.83, "Y": 6.15}, "method": "One cell of this glass, which learned potentials quenched from the melt and DFT then relaxed. One cell's values scatter about the glass's. Springs kept the hot anions from pairing. So fast a quench leaves more disorder than a real glass has, and the composition may really crystallise or unmix. VASP then calculated the cells in r²SCAN+rVV10 at one k-point, without spin. A cell counts as relaxed if no force is over 0.15 eV/Å. A learned potential proposes how the ions follow a strain or a field, and directions in which it slides are pinned. That can leave one cell's modulus a fifth too high. The moduli are Voigt's averages, an upper bound. Neighbours are counted within 1.32 times the cation's usual distance to its three nearest anions, and their means are over the cations. The mean bond length averages each kind of bond's median. The formation energy is from the elements' crystals and molecules, whose runs had their own cutoff and k-meshes, with no correction. The electrons' responses are plain r²SCAN's. The spectrum is of independent electrons on a finer mesh, with the empty bands raised by HSE06's shift. Tauc's line is fitted where α is 30,000 to 200,000 per cm, and no gap is given where it ends well below the cells' lowest transitions. The index is at 633 nm, from ε∞ in a finite field, with that spectrum's dispersion.", "check_against_measurements": {"summary": "Against measurements on dense films and bulk glasses of oxides and oxynitrides, this method's mean error, and its root-mean-square error in a change, were: density 1% low and 5% (45 cases); Young's modulus 18% low and 21% (29 cases); index 1% high and 3% (34 cases); dielectric constant κ 3% low and 37% (76 cases); Tauc gap 13% low and 23% (31 cases, and 1 with no value). Over amorphous materials of all sorts, they were 1% high and 2% for 50 bond lengths, and 1% high and 13% for 53 coordination numbers. No formation energy or thermal conductivity was compared.", "properties": {"density": {"bar": "met", "least_change_taken_as_resolved": "12%"}, "Young's modulus": {"bar": "missed, with an error in a change of 21% (23% among films), against a bar of 11% and 64% for predicting no change", "least_change_taken_as_resolved": "26%"}, "refractive index": {"bar": "missed, with an error in a change of 4.1% among films, against a bar of 3.5% and 19% for predicting no change", "least_change_taken_as_resolved": "7%"}, "dielectric constant κ": {"bar": "missed, with an error in a change of 37% (45% among films), against a bar of 15% and 90% for predicting no change", "least_change_taken_as_resolved": "57%"}, "Tauc gap": {"bar": "missed, with an error in a change of 23%, against a bar of 9% and 39% for predicting no change", "least_change_taken_as_resolved": "26%"}, "mean bond length": {"bar": "missed, with an error in a change of 2.7% among films, against a bar of 2% and 22% for predicting no change", "least_change_taken_as_resolved": "4%"}, "mean coordination number": {"bar": "missed, with an error in a change of 13% (15% among films), against a bar of 10% and 69% for predicting no change", "least_change_taken_as_resolved": "17%"}}}, "atoms_in_the_cell": {"Hf": 24, "Mg": 6, "O": 63, "Y": 6}, "density_g_per_cm3": 7.763, "youngs_modulus_gpa": 137.239, "mean_coordination": 5.972, "mean_bond_length_angstrom": 2.125, "formation_energy_ev_per_atom": -3.651, "bulk_modulus_gpa": 125.755, "shear_modulus_gpa": 52.059, "failures": [], "structure_from_the_learned_potential": {"cubic_cell_side_angstrom": 10.871, "positions_angstrom": {"Hf": [[5.879, 1.405, 1.236], [5.694, 4.897, 2.175], [0.634, 6.196, 9.149], [7.907, 7.056, 3.757], [3.391, 1.585, 3.413], [8.303, 3.306, 3.677], [7.973, 3.716, 10.808], [10.024, 8.55, 5.861], [8.447, 9.007, 8.885], [0.178, 4.598, 1.22], [0.155, 9.682, 10.814], [9.139, 10.119, 2.555], [6.532, 1.152, 4.978], [6.004, 6.137, 9.956], [3.344, 2.837, 7.289], [2.659, 4.334, 4.462], [0.372, 2.636, 9.275], [10.074, 5.095, 6.355], [0.577, 6.641, 3.491], [3.518, 10.303, 6.453], [0.681, 10.84, 7.673], [8.985, 7.114, 0.548], [0.422, 1.651, 2.224], [4.667, 7.686, 4.319]], "Mg": [[7.024, 6.891, 6.926], [4.244, 8.244, 8.621], [5.997, 0.49, 7.998], [3.059, 3.75, 0.081], [9.474, 1.429, 5.953], [8.377, 0.622, 10.618]], "O": [[3.3, 6.308, 4.515], [8.94, 9.2, 0.02], [9.574, 6.605, 4.869], [5.382, 1.149, 3.261], [4.185, 4.008, 3.096], [2.509, 2.937, 9.17], [4.014, 8.313, 6.177], [4.22, 10.254, 8.48], [2.917, 10.867, 4.536], [7.398, 10.807, 1.615], [1.472, 5.016, 2.673], [6.972, 3.219, 1.866], [2.919, 4.658, 6.583], [2.147, 9.326, 0.151], [8.175, 5.304, 6.888], [0.928, 8.211, 4.763], [7.75, 7.269, 9.714], [10.824, 7.534, 10.455], [5.461, 10.775, 6.098], [10.747, 0.198, 3.453], [1.635, 2.658, 3.542], [5.66, 6.836, 2.688], [0.902, 5.375, 5.134], [10.681, 8.934, 1.918], [2.408, 1.024, 7.166], [7.628, 1.41, 6.762], [4.055, 2.217, 0.881], [10.37, 9.585, 8.799], [4.588, 5.178, 0.388], [2.004, 7.509, 2.349], [8.378, 8.296, 7.027], [1.651, 5.312, 10.75], [8.292, 1.184, 4.0], [0.096, 4.447, 8.175], [6.512, 7.394, 5.111], [9.814, 3.23, 2.231], [4.993, 10.657, 0.464], [7.487, 5.126, 3.479], [8.847, 8.986, 4.259], [1.79, 9.296, 7.05], [2.44, 7.032, 8.813], [6.905, 4.4, 9.288], [9.513, 3.405, 5.306], [7.908, 8.123, 2.039], [6.931, 1.985, 10.518], [2.177, 0.614, 1.916], [5.517, 6.768, 8.142], [5.179, 2.392, 7.762], [6.645, 3.12, 4.991], [0.987, 0.581, 9.682], [10.677, 1.83, 7.549], [7.293, 5.633, 0.745], [3.581, 2.577, 5.212], [7.382, 10.562, 9.092], [9.711, 5.175, 10.623], [9.4, 2.507, 10.054], [10.209, 10.487, 6.199], [9.929, 6.19, 2.199], [1.009, 2.866, 0.537], [4.883, 7.815, 10.603], [10.082, 0.451, 0.93], [4.294, 9.08, 2.99], [0.011, 6.923, 7.262]], "Y": [[3.156, 0.427, 10.471], [5.852, 8.969, 1.423], [2.836, 7.191, 0.418], [2.223, 6.985, 6.452], [7.042, 3.444, 7.222], [1.814, 9.572, 3.035]]}}, "structure_relaxed_by_dft": {"cubic_cell_side_angstrom": 10.85, "positions_angstrom": {"Hf": [[5.881, 1.393, 1.245], [5.69, 4.888, 2.173], [0.621, 6.195, 9.126], [7.889, 7.042, 3.741], [3.404, 1.621, 3.348], [8.282, 3.29, 3.67], [7.966, 3.713, 10.807], [9.998, 8.525, 5.854], [8.417, 8.996, 8.872], [0.175, 4.598, 1.213], [0.159, 9.67, 10.791], [9.118, 10.101, 2.556], [6.539, 1.128, 4.982], [5.993, 6.112, 9.93], [3.342, 2.83, 7.27], [2.645, 4.322, 4.464], [0.383, 2.631, 9.256], [10.063, 5.084, 6.338], [0.575, 6.638, 3.479], [3.499, 10.289, 6.41], [0.676, 10.814, 7.659], [8.968, 7.117, 0.552], [0.421, 1.652, 2.217], [4.654, 7.667, 4.3]], "Mg": [[7.007, 6.869, 6.903], [4.237, 8.239, 8.612], [5.96, 0.479, 7.994], [3.058, 3.737, 0.1], [9.483, 1.418, 5.925], [8.363, 0.633, 10.597]], "O": [[3.286, 6.291, 4.502], [8.927, 9.189, 0.021], [9.556, 6.588, 4.858], [5.391, 1.137, 3.265], [4.181, 3.984, 3.099], [2.53, 2.883, 9.181], [4.005, 8.302, 6.15], [4.202, 10.243, 8.467], [2.932, 0.016, 4.509], [7.389, 10.797, 1.598], [1.466, 5.007, 2.666], [6.958, 3.205, 1.87], [2.884, 4.654, 6.59], [2.146, 9.31, 0.133], [8.161, 5.288, 6.865], [0.923, 8.199, 4.76], [7.717, 7.269, 9.712], [10.808, 7.527, 10.446], [5.448, 10.749, 6.099], [10.733, 0.196, 3.455], [1.622, 2.659, 3.532], [5.651, 6.824, 2.677], [0.896, 5.371, 5.125], [10.653, 8.904, 1.921], [2.403, 1.026, 7.146], [7.64, 1.384, 6.749], [4.029, 2.212, 0.974], [10.345, 9.557, 8.781], [4.587, 5.144, 0.383], [1.998, 7.5, 2.342], [8.351, 8.274, 7.021], [1.643, 5.295, 10.72], [8.286, 1.169, 3.969], [0.1, 4.437, 8.159], [6.496, 7.381, 5.095], [9.782, 3.224, 2.213], [4.983, 10.646, 0.442], [7.467, 5.107, 3.483], [8.813, 8.961, 4.253], [1.785, 9.272, 7.039], [2.431, 7.027, 8.796], [6.912, 4.394, 9.272], [9.509, 3.396, 5.289], [7.886, 8.118, 2.03], [6.917, 1.995, 10.497], [2.165, 0.613, 1.899], [5.501, 6.751, 8.119], [5.182, 2.393, 7.75], [6.636, 3.097, 4.991], [0.968, 0.58, 9.664], [10.665, 1.828, 7.527], [7.274, 5.618, 0.753], [3.569, 2.577, 5.201], [7.35, 10.549, 9.087], [9.691, 5.182, 10.593], [9.392, 2.505, 10.043], [10.19, 10.458, 6.184], [9.901, 6.182, 2.192], [1.011, 2.862, 0.541], [4.868, 7.791, 10.577], [10.064, 0.448, 0.934], [4.283, 9.066, 2.971], [10.848, 6.914, 7.248]], "Y": [[3.147, 0.445, 10.425], [5.832, 8.95, 1.395], [2.824, 7.177, 0.412], [2.222, 6.975, 6.443], [7.062, 3.414, 7.226], [1.812, 9.568, 3.043]]}}, "run_times": ["melt and quench on the learned potential PET-MAD-S 1.6 (with VASP's single points, to correct its pressure), 6 runs (97 to 102 atoms): 7,217 to 9,539 s each on 4 vCPUs (AMD EPYC).", "r²SCAN+rVV10 relaxation in VASP, 6 runs (97 to 102 atoms): 275 to 775 s each on 16 vCPUs (AMD EPYC, Intel Xeon).", "r²SCAN response to a field in VASP, 4 runs (97 to 102 atoms): 1,020 to 1,693 s each on 16 vCPUs (AMD EPYC, Intel Xeon).", "r²SCAN+rVV10 force constants in VASP, 4 runs (97 to 102 atoms): 553 to 874 s each on 16 vCPUs (AMD EPYC, Intel Xeon).", "r²SCAN+rVV10 elastic constants in VASP, 6 runs (97 to 102 atoms): 700 to 1,607 s each on 16 vCPUs (AMD EPYC, Intel Xeon).", "HSE06 levels in VASP, 4 runs (97 to 102 atoms): 148 to 359 s each on 16 vCPUs (AMD EPYC, Intel Xeon).", "r²SCAN optical spectrum in VASP, 4 runs (97 to 102 atoms): 385 to 935 s each on 16 vCPUs (AMD EPYC, Intel Xeon)."]}